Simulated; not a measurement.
{"formula": "Hf3NiC", "space_group": "Cmcm", "property": "plasma frequency and Fermi velocity", "method": {"name": "r²SCAN", "program": "The DFT code and BoltzTraP2 26.3.1", "known_error": "In our tests on 28 metals, its plasma frequencies missed the measured ones by 13% in the median and were mostly too high, most of all in the magnets Fe and FeSn, at 1.7 and 2.6 times the measured."}, "notes": ["BoltzTraP2 interpolated the bands from 599 irreducible k-points. The sums over the Fermi surface are at 300 K, without spin–orbit coupling. The plasma frequency is Drude's, unscreened. All electrons are taken to have one mean free path λ, which isn't calculated. Correlations that make electrons heavier are left out."], "values": {"plasma_frequency_eV": 2.83, "rms_fermi_velocity_1e5_m_per_s": 2.72, "resistivity_times_mean_free_path_1e-16_ohm_m2": 18.6, "lowest_plasma_frequency_eV": 1.89, "highest_plasma_frequency_eV": 3.68, "resistivity_times_mean_free_path_along_best_axis_1e-16_ohm_m2": 11.8, "resistivity_times_mean_free_path_along_worst_axis_1e-16_ohm_m2": 36.3}, "structure": {"cell": {"a": 3.282, "b": 11.133, "c": 8.771}, "sites": [["Hf", "4c", 0, 0.0667, 0.25], ["Hf", "8f", 0, 0.3687, 0.0648], ["Ni", "4c", 0, 0.7497, 0.25], ["C", "4a", 0, 0, 0]], "relaxed_in": "r²SCAN", "starting_structure": "a calculated one from the Alexandria database"}, "ground_state": {"method": "r²SCAN", "program": "dft", "energy_above_hull_meV_per_atom": 10, "magnetic_order": "none"}, "notes_on_the_results": {"notes": ["The plasma frequency is 3.68 eV along a, 2.63 along c and 1.89 along b, with a root mean square of 2.83. On their own k-mesh, these sums have 0.66 states per eV and atom at the Fermi level.", "The resistivity times λ is 11.8 × 10⁻¹⁶ Ω m² along a, 20.5 along c and 36.3 along b, with a harmonic mean of 18.6."]}, "run_times": {"this_property": ["r²SCAN single point with band energies, 5 runs (10 atoms, 288 k-points): from 12 s (bands at 96 k-points) to 28 s (bands at 320 k-points) on 16 vCPUs (AMD EPYC), summing to 1.7 min.", "BoltzTraP2, band interpolation and Boltzmann transport, 3 runs (10 atoms): from 4 s (7 bands, 96 irreducible k-points) to 6 s (8 bands, 599 irreducible k-points) on 4 vCPUs (AMD EPYC), summing to 14 s.", "Together these used 28 vCPU-minutes."]}}